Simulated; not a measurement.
{"formula": "Y4CTe3", "space_group": "Cmmm", "property": "electric field gradients and quadrupole couplings", "method": {"name": "r²SCAN+rVV10", "program": "dft", "known_error": "In our tests on 74 crystals, 83 quadrupole couplings of various elements lay typically 10% from the measured ones, and within 25% four times in five, though small ones can be far off."}, "notes": ["The gradients are for atoms at rest. Vzz is the tensor's principal value of largest size. A site's number counts its element's sites in the structure's order.", "Spin–orbit coupling is left out, which can move the gradients at and beside Te. In our tests it moved some heavy elements' by next to nothing, and Bi's in Bi₂Se₃ by over half."], "caution": "Some of these results are doubtful; see the notes after them.", "structure": {"cell": {"a": 8.534, "b": 11.957, "c": 4.068}, "sites": [["Y", "4g", 0.3006, 0, 0], ["Y", "4j", 0, 0.2915, 0.5], ["C", "2c", 0.5, 0, 0.5], ["Te", "2d", 0, 0, 0.5], ["Te", "4e", 0.25, 0.25, 0]], "relaxed_in": "r²SCAN+rVV10", "starting_structure": "a calculated one from the Alexandria database"}, "values": {"sites": {"Y1": {"Vzz_1e21_V_per_m2": 2.33, "asymmetry": 0.29}, "Y2": {"Vzz_1e21_V_per_m2": 3.27, "asymmetry": 0.89}, "C": {"Vzz_1e21_V_per_m2": -0.84, "asymmetry": 0.07, "Vzz_axis": "along b (towards a neighbouring Y)"}, "Te1": {"Vzz_1e21_V_per_m2": -9.21, "asymmetry": 0.19}, "Te2": {"Vzz_1e21_V_per_m2": 6.68, "asymmetry": 0.77}}}, "ground_state": {"method": "r²SCAN+rVV10", "program": "dft", "energy_above_hull_meV_per_atom": 33, "magnetic_order": "none"}, "notes_on_the_results": {"notes": ["By Löwdin's projections, C's p orbital along the axis of Vzz holds 1.19 electrons, and the two across it 1.15 each on average. These counts move charge from anions to cations, so they compare only between sites with like neighbours, and to about 0.03 electron. In our tests an imbalance of under 0.2 electron followed the gradient poorly.", "At Y1, Y2, Te1 and Te2, a coarser mesh of k-points may change the gradient by up to a quarter, or by 0.04 × 10²¹ V/m² where it is small.", "Where the asymmetry is near 1, Vzz's sign and axis say little."]}, "run_times": {"this_property": ["r²SCAN+rVV10 single point with electric field gradients, 2 runs (8 atoms): 12 s (936 k-points) and 19 s (1,920 k-points) on 16 vCPUs (AMD EPYC).", "r²SCAN+rVV10 single point (8 atoms, 432 k-points): 10 s on 16 vCPUs (AMD EPYC).", "Together these used 11 vCPU-minutes."]}}